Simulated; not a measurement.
{"formula": "BaCuSn2S4", "space_group": "Cmcm", "property": "electric field gradients and quadrupole couplings", "method": {"name": "r²SCAN", "program": "dft", "known_error": "In our tests on 74 crystals, 83 quadrupole couplings of various elements lay typically 10% from the measured ones, and within 25% four times in five, though small ones can be far off."}, "notes": ["The gradients are for atoms at rest. Vzz is the tensor's principal value of largest size. A coupling is the size of eQVzz/h, for the isotope's tabulated quadrupole moment Q (Stone, IAEA, INDC(NDS)-0833, 2021). A site's number counts its element's sites in the structure's order.", "Spin–orbit coupling is left out, which can move the gradients at and beside Sn. In our tests it moved some heavy elements' by next to nothing, and Bi's in Bi₂Se₃ by over half."], "caution": "Some of these results are doubtful; see the notes after them.", "values": {"sites": {"Ba": {"Vzz_1e21_V_per_m2": 3.73, "asymmetry": 0.18, "isotope": "137Ba", "quadrupole_coupling_size_MHz": 21.3, "highest_NQR_line_MHz": 10.7}, "Cu": {"Vzz_1e21_V_per_m2": -2.65, "asymmetry": 0.08, "Vzz_axis": "along a", "isotope": "63Cu", "quadrupole_coupling_size_MHz": 14.1, "highest_NQR_line_MHz": 7.05}, "Sn": {"Vzz_1e21_V_per_m2": -2.96, "asymmetry": 0.46}, "S1": {"Vzz_1e21_V_per_m2": -10.3, "asymmetry": 0.32, "isotope": "33S", "quadrupole_coupling_size_MHz": 17.3, "highest_NQR_line_MHz": 8.81}, "S2": {"Vzz_1e21_V_per_m2": 6.27, "asymmetry": 0.93, "isotope": "33S", "quadrupole_coupling_size_MHz": 10.5, "highest_NQR_line_MHz": 5.97}, "S3": {"Vzz_1e21_V_per_m2": 4.21, "asymmetry": 0.06, "isotope": "33S", "quadrupole_coupling_size_MHz": 7.06, "highest_NQR_line_MHz": 3.53}}}, "structure": {"cell": {"a": 4.085, "b": 13.217, "c": 13.965}, "sites": [["Ba", "4c", 0, 0.1059, 0.25], ["Cu", "4c", 0, 0.8383, 0.25], ["Sn", "8f", 0, 0.3675, 0.0546], ["S", "4a", 0, 0, 0], ["S", "4c", 0, 0.4208, 0.25], ["S", "8f", 0, 0.2695, 0.6164]], "relaxed_in": "r²SCAN", "starting_structure": "a calculated one from the Alexandria database"}, "ground_state": {"method": "r²SCAN", "program": "dft", "energy_above_hull_meV_per_atom": 76, "magnetic_order": "none"}, "notes_on_the_results": {"notes": ["By Löwdin's projections, Cu's d orbitals hold 9.77 electrons, and dxy + dx²−y² − (dxz + dyz)/2 − dz² is 0.00, with z along the axis of Vzz. These counts move charge from anions to cations, so they compare only between sites with like neighbours, and to about 0.03 electron. A positive imbalance makes Vzz more positive, but uneven p orbitals, which aren't counted, often outweigh it.", "At Ba, Sn, S1, S2 and S3, a coarser mesh of k-points may change the gradient by up to a quarter, or by 0.04 × 10²¹ V/m² where it is small.", "Where the asymmetry is near 1, Vzz's sign and axis say little."]}, "run_times": {"this_property": ["r²SCAN single point with electric field gradients, 2 runs (16 atoms): 15 s (240 k-points) and 27 s (576 k-points) on 16 vCPUs (AMD EPYC).", "r²SCAN single point (16 atoms, 240 k-points): 17 s on 16 vCPUs (AMD EPYC).", "Together these used 16 vCPU-minutes."]}}